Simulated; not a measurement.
{"reaction": "[GaCl(H₂O)₅]²⁺ + Cl⁻ ⇌ [GaCl₂(H₂O)₄]⁺ + H₂O", "what": "Binding of Cl⁻, to give Ga(III) with 2 × chloride, at a net charge of +1", "ligand": {"name": "chloride", "as_a_neutral_molecule": "HCl", "SMILES_without_its_movable_protons,_and_with_its_donors_numbered": "[Cl-:1]"}, "about": "An equilibrium in water at 25 °C and infinite dilution, of the sort that decides what wet etches, cleans and polishes dissolve and keep in solution. A complex here has one central atom, and is given in its lowest form found, with whatever number of bound waters that has. Ions and ligands are crossed to fill series, so many of these species would really precipitate, polymerise or react further, or form too slowly to be seen, and none of that is considered.", "series": ["Binding of Cl⁻, to give M(III) with 2 × chloride, at a net charge of +1", "Binding of L, with a charge of −1, to give Ga(III) with 2 × L, at a net charge of +1", "Binding of Cl⁻, to give Ga(III) with n × chloride, at a net charge of +3 − n"], "method": {"solvent": "There are two models of the water, both inside a continuum. The fuller one gives each solute 12 explicit outer waters, beyond any that are bound to its centre. The other has no outer waters. The continuum has no hydrogen bonds, and hydrates small or highly charged ions too weakly, so without outer waters a reaction that neutralises charge is often too favourable by many powers of ten.", "structures": "The learned potential OrbMol-v2, with a cheap continuum and corrections from DFT, searched the number of bound waters, the donors, the protons' places, the shape and the conformation. The lowest forms were then relaxed in B3LYP-D4 by PySCF, in C-PCM water with SMD's radii, with def2-SVP on H to F, def2-TZVP on heavier atoms (less the main groups' f functions), and diffuse functions on N, chalcogens and halogens. They were ranked by their free energy in ωB97M-V, the main method, less 8 kJ/mol for each bound water, which is our estimate of its gain from outer waters. The lowest was given outer waters, as were any close second and any likely form with one or two more bound waters, which may last only among outer ones. The lowest of those was then taken, by that method and the potential's vibrations, or by DFT's own where those were in doubt. It's used in every method. The model with no outer waters uses the form from which that cluster was begun, which needn't be its own lowest. Except under its clusters, a species is described below as it is with no outer waters.", "outer_waters": "The learned potential searched about 250 arrangements of the outer waters on that form, and B3LYP-D4 relaxed the whole of the likeliest cluster in which the solute keeps its protons and ligands. Its vibrations are from one-sided differences of DFT's forces, less the potential's estimate of their anharmonic error. A solute X has the chemical potential of X(H₂O)₁₂, less that of (H₂O)₁₂ at a twelfth of the liquid's concentration. One minimum so stands for the liquid's many arrangements. Bound waters may come off as it relaxes, which leaves more than 12 outer ones, and those further ones are subtracted at water's own chemical potential. The solute's conformation isn't searched again among the waters, so it may keep an inner hydrogen bond that they would really open. A free ligand, or an ion with only water's ligands, usually has the mean of two or three independent searches. Any CCSD(T) value with outer waters is ωB97M-V's, plus what CCSD(T) changes in the reaction without them, in which each proton is for this counted as H₃O⁺ less H₂O. There is none if a species has another form among the waters.", "free_energies": "All methods share the terms for nuclear motion: a rigid rotor with B3LYP-D4's unscaled harmonic vibrations, from differences of its forces, with Grimme's free-rotor entropy for modes under about 100 cm⁻¹. Small imaginary wavenumbers, which waters' nearly free turns often give, count as real. The terms include the spin's multiplicity and the symmetry number, which for a complex and its clusters is that of its donors on the nearest ideal polyhedron, halved if it's chiral and its ligand isn't. A linear complex has the whole molecule's, if that is larger. Other forms, conformers and orbital degeneracy aren't counted. Solutes are at 1 mol/L, and water is the pure liquid.", "energies": "Final energies are single points by PySCF, in the def2-TZVPD basis with density fitting, in SMD's continuum of water at 25 °C, with SMD18's radii for Br and I and at least 2 Å for each metal. Elements past Kr have def2's scalar-relativistic core potentials, and there is no other relativity, no spin–orbit coupling and no counterpoise correction. The second continuum is C-PCM, with 1.2 times the van der Waals radii (1.32 Å for H, and at least 2.4 Å for metals) and no surface tensions. The values in a vacuum are on the same structures. There most ions with two or more negative charges don't bind their last electrons, which only the basis holds in. CCSD(T) is a composite estimate of its basis limit in a vacuum, with ωB97M-V's solvation energy added: Hartree–Fock in quadruple zeta, MP2's correlation extrapolated from triple and quadruple zeta (both by PySCF), and Psi4's DLPNO-CCSD(T) less its local MP2 in triple zeta, with its normal cut-offs, but for a tight one on pairs and looser ones on triples. The bases are jun-cc-pV(n+d)Z for H, B to F and Al to Cl, cc-pwCVnZ for the d block, and aug-cc-pwCVnZ less its highest diffuse shell for the heavier p block, with core potentials from Cu on. The d block's outer cores and the heavier p block's d shells are correlated, and other cores are frozen. On 14 small reactions of ours, the local approximation was 0.014 eV (0.6% of their mean size) from canonical CCSD(T) on average, and at most 0.04 eV (3%), and bound every complex a little too weakly.", "water": "With outer waters, a water molecule's chemical potential is the step from (H₂O)₁₂ to (H₂O)₁₃, by the means of about 16 searches of each. Without them, it's that of one molecule in the continuum, at 55.34 mol/L.", "properties": "Charges, spins and Wiberg's bond orders are of ωB97M-V's orbitals in SMD, in intrinsic atomic orbitals that are built on the free atoms' Hartree–Fock orbitals. The frontier levels are that calculation's too, where the lowest empty one is often a diffuse state, and the dipole is about the centre of mass.", "tests": "Of 464 species that were searched again with twice the starts, 13 came out over 14 kJ/mol lower with outer waters, which is 2.5 powers of ten in a constant, and 13 as much higher. The largest fall was 25 kJ/mol. Of 925 searches of outer waters on ions that had several, 1 ended over 25 kJ/mol above their middle one, or the lower of two. Such a stray is left out, but wouldn't be noticed in a complex with a ligand, which nearly always has only one. In 189 reactions with no outer waters, ωB97M-V/def2-QZVPPD was 2.9 kJ/mol from the main method on average (4.2% of their free energies' mean size). In 189 reactions with no outer waters, ωB97M-V by Psi4 was 0.9 kJ/mol from the main method on average (1.3% of their free energies' mean size).", "runs": "The runs below include those on rival forms, whose warnings needn't apply to the forms that are used."}, "results": [{"model": "with 12 outer waters", "equation": "[GaCl(H₂O)₅]²⁺ + Cl⁻ ⇌ [GaCl₂(H₂O)₄]⁺ + H₂O", "known_error": "Against 553 binding constants that were measured, or follow from measured constants, ωB97M-V's values with 12 outer waters were 2.5 powers of ten off on average (50% of their mean size), with a mean error of +1.8. The other methods' average misses were: PBE0-D3(BJ) 3.3, r²SCAN-D4 2.9, CCSD(T) 2.5 (on 131). Between like-charged cases that differ only in the ion or the ligand, the 2741 changes were off by 67% of their measured mean size, and 92% of the 1754 of a power of ten or more had the right sign. Within one oxidation state, the 2708 changes were off by 67% of their measured mean size, and 92% of the 1736 of a power of ten or more had the right sign. The check of ωB97M-V, whose marks were 2 powers of ten, 50% and 85%, was missed. For the 270 with a ligand that we class, like this one, as binding by one donor, the mean error was +0.3, with a standard deviation of 1.9. For the 137 with this case's charges, the mean error was +1.3, with a standard deviation of 2.0. For the 7 with this ion, the mean error was +3.3, with a standard deviation of 3.2. For the 39 with this ligand, the mean error was −1.0, with a standard deviation of 2.0.", "scatter": "Independent searches of one solute's outer waters scatter by about 6 kJ/mol, which here is a standard deviation of about 1.5 in the value.", "log₁₀ K of binding": {"ωB97M-V": 0.3, "PBE0-D3(BJ)": -0.3, "r²SCAN-D4": -0.6, "CCSD(T)": 1.3}, "agreement": "The 4 methods differ in sign, and span 1.9. They share the structures and the model of the water, whose errors aren't in that spread."}, {"model": "with no outer waters", "equation": "[GaCl(H₂O)₅]²⁺ + Cl⁻ ⇌ [GaCl₂(H₂O)₄]⁺ + H₂O", "known_error": "Against 553 binding constants that were measured, or follow from measured constants, ωB97M-V's values with no outer waters were 9.3 powers of ten off on average (185% of their mean size), with a mean error of +9.3. The other methods' average misses were: PBE0-D3(BJ) 10.0, r²SCAN-D4 10.1, LC-ωPBE-D3(BJ) 10.4, CCSD(T) 9.1 (on 188). Between like-charged cases that differ only in the ion or the ligand, the 2741 changes were off by 121% of their measured mean size, and 93% of the 1754 of a power of ten or more had the right sign. Within one oxidation state, the 2708 changes were off by 120% of their measured mean size, and 93% of the 1736 of a power of ten or more had the right sign. The check of ωB97M-V, whose marks were 2 powers of ten, 50% and 85%, was missed. For the 270 with a ligand that we class, like this one, as binding by one donor, the mean error was +6.9, with a standard deviation of 5.1. For the 137 with this case's charges, the mean error was +7.7, with a standard deviation of 4.2. For the 7 with this ion, the mean error was +16.2, with a standard deviation of 8.6. For the 39 with this ligand, the mean error was +8.3, with a standard deviation of 4.2.", "log₁₀ K of binding": {"ωB97M-V": 11.2, "PBE0-D3(BJ)": 12.0, "r²SCAN-D4": 11.6, "LC-ωPBE-D3(BJ)": 11.9, "CCSD(T)": 12.3}, "agreement": "The 5 methods agree in sign, and span 1.1, or 10% of ωB97M-V's value. They share the structures and the model of the water, whose errors aren't in that spread.", "in_another_continuum": {"ωB97M-V in C-PCM": 13.6}}], "free_energy's_parts_kJ_per_mol": {"ωB97M-V energy in a vacuum": -982.0, "ωB97M-V SMD solvation": 933.7, "B3LYP-D4 nuclear motion, with spin and symmetry": -15.8, "total with no outer waters": -64.1, "ωB97M-V change to the model with outer waters": 62.5, "total with 12 outer waters": -1.6}, "species": [{"species": "[GaCl(H₂O)₅]²⁺", "spin": "singlet", "coordination_number": 6, "shape": "octahedral", "opposite_each_other": ["Cl and H₂O", "H₂O and H₂O", "H₂O and H₂O"], "bonds_to_the_centre": [{"donor": "Cl", "B3LYP-D4_lengths_Å": [2.242], "ωB97M-V_bond_orders": [0.8]}, {"donor": "H₂O", "B3LYP-D4_lengths_Å": [2.024, 2.025, 2.032, 2.041, 2.042], "ωB97M-V_bond_orders": [0.38, 0.38, 0.37, 0.36, 0.36]}], "ωB97M-V_charges_e": {"Ga": 1.24, "Cl": -0.45, "H₂O, on average": 0.24}, "most_positive_proton": {"on": "O", "ωB97M-V_charge_e": 0.455, "B3LYP-D4_bond_length_Å": 0.974}, "ωB97M-V_levels_eV": {"highest filled": -10.993, "lowest empty": 0.122}, "ωB97M-V_dipole_D": 13.76, "ωB97M-V_SMD_solvation_energy_kJ_per_mol": -1014.2, "CCSD_T1_diagnostic": 0.0104, "B3LYP-D4_zero_point_energy_kJ_per_mol": 334.7, "symmetry_number": 4, "searched": {"relaxations by the learned potential": 264, "constitutions ranked by DFT": 5, "forms that DFT began to relax": 10}, "other_forms": [{"form": "[GaCl(H₂O)₄]²⁺", "spin": "singlet", "shape": "trigonal bipyramidal", "donors": {"Cl": 1, "H₂O": 4}, "free_energy_above_it_with_no_outer_waters_kJ_per_mol": {"ωB97M-V": 27.3, "PBE0-D3(BJ)": 24.0, "r²SCAN-D4": 31.0, "LC-ωPBE-D3(BJ)": 22.4}}], "its_clusters_with_outer_waters": [{"hydrogen_bonds_given_to_the_outer_waters": 9, "hydrogen_bonds_taken_from_them": 1, "ωB97M-V_charge_on_them_e": 0.75, "B3LYP-D4_bonds_to_the_centre_Å": {"Cl": [2.284], "H₂O": [2.024, 2.026, 2.027, 2.04, 2.047]}, "ωB97M-V_chemical_potential_less_that_with_no_outer_waters_kJ_per_mol": -49.7}]}, {"species": "Cl⁻", "spin": "singlet", "ωB97M-V_most_negative_donor's_charge_e": -1.0, "ωB97M-V_levels_eV": {"highest filled": -8.9, "lowest empty": 2.17}, "ωB97M-V_dipole_D": 0.0, "ωB97M-V_SMD_solvation_energy_kJ_per_mol": -269.7, "CCSD_T1_diagnostic": 0.0066, "B3LYP-D4_zero_point_energy_kJ_per_mol": 0.0, "symmetry_number": 1, "its_clusters_with_outer_waters": [{"hydrogen_bonds_given_to_the_outer_waters": 0, "hydrogen_bonds_taken_from_them": 4, "ωB97M-V_charge_on_them_e": -0.25, "ωB97M-V_chemical_potential_less_that_with_no_outer_waters_kJ_per_mol": -32.2}, {"hydrogen_bonds_given_to_the_outer_waters": 0, "hydrogen_bonds_taken_from_them": 4, "ωB97M-V_charge_on_them_e": -0.27, "ωB97M-V_chemical_potential_less_that_with_no_outer_waters_kJ_per_mol": -30.5}, {"hydrogen_bonds_given_to_the_outer_waters": 0, "hydrogen_bonds_taken_from_them": 4, "ωB97M-V_charge_on_them_e": -0.26, "ωB97M-V_chemical_potential_less_that_with_no_outer_waters_kJ_per_mol": -31.9}]}, {"species": "[GaCl₂(H₂O)₄]⁺", "spin": "singlet", "coordination_number": 6, "shape": "octahedral", "opposite_each_other": ["Cl and Cl", "H₂O and H₂O", "H₂O and H₂O"], "bonds_to_the_centre": [{"donor": "Cl", "B3LYP-D4_lengths_Å": [2.271, 2.271], "ωB97M-V_bond_orders": [0.73, 0.73]}, {"donor": "H₂O", "B3LYP-D4_lengths_Å": [2.073, 2.073, 2.074, 2.074], "ωB97M-V_bond_orders": [0.35, 0.35, 0.35, 0.35]}], "ωB97M-V_charges_e": {"Ga": 1.06, "Cl, on average": -0.47, "H₂O, on average": 0.22}, "most_positive_proton": {"on": "O", "ωB97M-V_charge_e": 0.446, "B3LYP-D4_bond_length_Å": 0.974}, "ωB97M-V_levels_eV": {"highest filled": -11.003, "lowest empty": 0.222}, "ωB97M-V_dipole_D": 0.07, "ωB97M-V_SMD_solvation_energy_kJ_per_mol": -319.5, "CCSD_T1_diagnostic": 0.0104, "B3LYP-D4_zero_point_energy_kJ_per_mol": 264.3, "symmetry_number": 8, "searched": {"relaxations by the learned potential": 264, "constitutions ranked by DFT": 12, "forms that DFT began to relax": 9}, "other_forms": [{"form": "[GaCl₂(H₂O)₃]⁺", "spin": "singlet", "shape": "trigonal bipyramidal", "donors": {"Cl": 2, "H₂O": 3}, "free_energy_above_it_with_no_outer_waters_kJ_per_mol": {"ωB97M-V": 13.0, "PBE0-D3(BJ)": 9.0, "r²SCAN-D4": 15.9, "LC-ωPBE-D3(BJ)": 8.0}}], "B3LYP-D4_harmonic_wavenumbers_cm⁻¹": "75i 19 34 74 90 105 132 155 160 163 164 169 173 238 284 344 345 350 362 441 453 464 471 644 649 662 699 1570 1571 1572 1575 3709 3710 3711 3713 3784 3784 3785 3785", "B3LYP-D4_atoms_Å": "Ga 0.000 0.000 0.000; Cl 1.937 -0.938 -0.725; Cl -1.937 0.939 0.723; O 0.256 -0.894 1.853; O -1.052 -1.664 -0.651; O 1.050 1.664 0.655; O -0.255 0.894 -1.853; H -0.566 -1.084 2.340; H 0.771 -1.721 1.857; H -1.971 -1.502 -0.930; H -0.636 -2.177 -1.367; H 1.976 1.506 0.910; H 0.645 2.159 1.389; H 0.566 1.072 -2.345; H -0.761 1.726 -1.857", "its_clusters_with_outer_waters": [{"hydrogen_bonds_given_to_the_outer_waters": 7, "hydrogen_bonds_taken_from_them": 1, "ωB97M-V_charge_on_them_e": 0.58, "B3LYP-D4_bonds_to_the_centre_Å": {"Cl": [2.337, 2.343], "H₂O": [1.991, 2.035, 2.036, 2.052]}, "ωB97M-V_chemical_potential_less_that_with_no_outer_waters_kJ_per_mol": -27.8}], "the_first_cluster's_B3LYP-D4_atoms_Å": "Ga 0.000 0.000 0.000; Cl 2.032 -0.835 -0.798; Cl -1.953 0.968 0.858; O -0.064 -1.364 1.511; O -1.064 -1.280 -1.092; O 1.100 1.283 1.164; O -0.017 1.355 -1.519; H -0.920 -1.872 1.466; H 0.648 -2.063 1.490; H -1.821 -0.928 -1.639; H -0.601 -1.979 -1.627; H 2.017 0.983 1.282; H 0.723 1.451 2.080; H 0.264 0.933 -2.387; H -0.916 1.731 -1.707; O -1.300 -1.679 -4.366; H -0.977 -2.425 -3.818; H -1.397 -2.029 -5.264; O -0.134 1.755 3.454; H 0.031 1.094 4.146; H -1.017 1.533 3.104; O -2.493 2.228 -2.265; H -2.517 2.884 -2.981; H -3.026 2.608 -1.549; O -2.285 -2.884 1.207; H -2.747 -3.230 1.985; H -2.989 -2.531 0.604; O -0.259 -6.698 1.756; H -1.129 -6.858 2.152; H -0.410 -5.993 1.080; O 1.543 -5.327 3.321; H 0.858 -5.868 2.854; H 1.122 -5.038 4.144; O -0.414 -4.554 -0.012; H 0.389 -4.157 0.398; H -1.149 -4.016 0.367; O -3.080 -0.478 -2.614; H -2.957 0.498 -2.615; H -2.620 -0.825 -3.410; O -0.077 -3.363 -2.450; H 0.883 -3.320 -2.580; H -0.207 -3.926 -1.643; O 1.658 -3.401 1.428; H 2.559 -3.261 1.099; H 1.713 -4.048 2.180; O 0.665 0.219 -3.822; H -0.023 -0.445 -4.066; H 1.449 -0.309 -3.602; O -4.236 -1.928 -0.470; H -4.787 -2.640 -0.829; H -3.900 -1.445 -1.254"}], "run_times": ["a search by a learned potential (OrbMol-v2, with a cheap continuum), with single points by B3LYP-D4 in C-PCM water in PySCF, 3 runs (3 to 15 atoms): 18 to 118 s each on 8 vCPUs (AMD EPYC).", "relaxation of the likeliest forms by B3LYP-D4 in C-PCM water, in PySCF, 4 runs (14 to 17 atoms): 204 to 320 s each on 8 vCPUs (AMD EPYC, Intel Xeon).", "a search by a learned potential (OrbMol-v2, with a cheap continuum), with single points and forces by B3LYP-D4 in C-PCM water in PySCF, 2 runs (15 to 17 atoms): 146 to 175 s each on 8 vCPUs (AMD EPYC).", "relaxation of the likeliest forms by B3LYP-D4 in C-PCM water, in PySCF (3 atoms): 17 s on 4 vCPUs (AMD EPYC).", "vibrations by B3LYP-D4 in C-PCM water, in PySCF (3 atoms): 5 s on 4 vCPUs (AMD EPYC).", "def2-TZVPD single points in PySCF, in four functionals in SMD water, and in ωB97M-V also in C-PCM and a vacuum, 13 runs (1 to 17 atoms): 9 to 409 s each on 4 vCPUs (AMD EPYC, Intel Xeon).", "vibrations by B3LYP-D4 in C-PCM water, in PySCF, 4 runs (12 to 17 atoms): 104 to 234 s each on 16 vCPUs (AMD EPYC).", "a search of outer waters by a learned potential (OrbMol-v2, with a cheap continuum), 5 runs (37 to 53 atoms): 419 to 672 s each on 32 vCPUs (AMD EPYC, Intel Xeon).", "relaxation with outer waters by B3LYP-D4 in C-PCM water, in PySCF, 5 runs (37 to 53 atoms): 310 to 1,030 s each on 16 vCPUs (AMD EPYC, Intel Xeon).", "vibrations with outer waters by B3LYP-D4 in C-PCM water, in PySCF, 7 runs (37 to 53 atoms): 642 to 2,336 s each on 32 vCPUs (AMD EPYC, Intel Xeon).", "def2-TZVPD single points in PySCF, in three functionals in SMD water, 2 runs (51 to 53 atoms): 1,173 to 1,294 s each on 16 vCPUs (AMD EPYC).", "single point by B3LYP-D4 in C-PCM water, in PySCF (1 atoms): 11 s on 4 vCPUs (AMD EPYC).", "def2-TZVPD single points in PySCF, in three functionals in SMD water, 3 runs (37 atoms): 535 to 639 s each on 8 vCPUs (AMD EPYC, Intel Xeon)."]}